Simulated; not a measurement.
{"formula": "Hf3TiAs2P2", "space_group": "P3m1", "property": "Bader charges", "method": {"name": "r²SCAN, with Bader's analysis of the density", "program": "our DFT code", "known_error": "In our tests on over 100 crystals, our DFT code's and VASP's mean charges of an element differed by 0.01 e in the median, and by about 0.3 e at most, in perchlorates, where our DFT code's match a calculation with all the electrons."}, "notes": ["Sites are numbered by element in the order of the structure's list, and are given only where an element's atoms differ by 0.05 e or more.", "A Bader charge is not an oxidation state: in a salt it's usually smaller, and in an alloy it also counts how the atoms share the space.", "Our own script averages the atoms' charges, and gives any maximum of the density on a bond between two like atoms of a non-metal or metalloid to those atoms.", "Electrons between the atoms, as in an electride, count as an atom's unless the density has a maximum there.", "The values leave out spin–orbit coupling."], "structure": {"cell": {"a": 3.68, "c": 12.356}, "sites": [["Hf", "1a", 0, 0, 0], ["Hf", "1a", 0, 0, 0.2815], ["Hf", "1b", "1/3", "2/3", 0.512], ["Ti", "1b", "1/3", "2/3", 0.7834], ["As", "1a", 0, 0, 0.6523], ["As", "1b", "1/3", "2/3", 0.1409], ["P", "1c", "2/3", "1/3", 0.3966], ["P", "1c", "2/3", "1/3", 0.8846]], "relaxed_in": "r²SCAN", "starting_structure": "a calculated one from the Open Quantum Materials Database"}, "values": {"mean_charges_e": {"Hf": 1.73, "Ti": 1.48, "As": -1.46, "P": -1.87}, "charges_of_unlike_sites_e": {"As1": -1.41, "As2": -1.52, "P1": -1.92, "P2": -1.82}, "mean_basin_volumes_Å3": {"Hf": 13.5, "Ti": 10.2, "As": 24.9, "P": 22.2}}, "ground_state": {"method": "r²SCAN", "program": "our DFT code", "energy_above_hull_meV_per_atom": 4, "magnetic_order": "none"}, "run_times": {"this_property": ["Our DFT code, r²SCAN single point with Bader charges (8 atoms, 784 k-points): 46 s on 4 vCPUs (AMD EPYC)."]}}